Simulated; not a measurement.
{"formula": "YNiO3", "space_group": "Pnma", "property": "a calculation that gave no result", "of": {"calculation": "magnetocrystalline anisotropy", "settings": {"functional": "r2SCAN", "self-consistent": false}}, "method": {"name": "magnetocrystalline anisotropy, for the crystal as relaxed in r²SCAN+U (U = 2.4 eV on Ni)", "program": "dft"}, "notes": ["The remaining notes are on the crystal's structure and ground state.", "r²SCAN+U can choose the wrong magnetic order, or give one to a crystal that really has none."], "caution": "The crystal's structure or ground state is in some doubt; see the notes after the results.", "structure": {"cell": {"a": 5.541, "b": 7.398, "c": 5.18}, "sites": [["Y", "4c", 0.0748, 0.25, 0.4805], ["Ni", "4a", 0, 0, 0], ["O", "4c", 0.4717, 0.25, 0.6], ["O", "8d", 0.1946, 0.5501, 0.697]], "relaxed_in": "r²SCAN+U (U = 2.4 eV on Ni)", "starting_structure": "a calculated one from the Materials Project"}, "ground_state": {"method": "r²SCAN+U", "program": "dft", "energy_above_hull_meV_per_atom": 0, "magnetic_order": "ferromagnetic"}, "notes_on_the_results": {"notes": ["The anisotropy is not settled, since the spins' response to spin–orbit coupling could not be solved.", "The remaining notes are on the crystal's structure and ground state.", "The crystal comes out as a metal with its U, which suits insulators: a U favours moments, and an order of charges or orbitals that would open a gap can be missed."]}, "run_times": {"this_calculation": ["r²SCAN single point with force-theorem magnetic anisotropy, stopped by an error (20 atoms, 245 k-points, spin-polarised): 35 s on 16 vCPUs (AMD EPYC)."]}}